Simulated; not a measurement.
{"formula": "(O2)BiF6", "space_group": "P-1", "property": "relaxed structure and formation energy", "method": {"name": "r²SCAN+rVV10", "program": "dft", "known_error": "On crystals of molecules or chains in our tests, it missed measured formation enthalpies by 0.07 eV per atom and volumes by 3% on average; but in 131 F-rich crystals, r²SCAN+rVV10, mostly without a U, made every volume smaller than the measured one, by 6% on average. Its competing phases and elements may have used one too. Put on one zero, their energies agreed within 0.13 meV per atom in nine of ten, but about one magnetic run in fifty ended in another state."}, "notes": ["DFT took every step of the relaxation. No distortion of lower symmetry was looked for, except any that an order of spins or orbitals brings, so the crystal may be unstable against one.", "The values with spin–orbit coupling rest on a further run, with no atom moved and the spins started along c. All the others leave it out. In our tests on four compounds of Pb, formation energies lay 0.12 eV per atom below measured enthalpies on average without the coupling, and 0.03 below with it.", "The hull is built from a list of measured and predicted phases of these elements, in the same method. Most of those were relaxed by a learned potential and then loosely by DFT, which in a few left the potential's cell as it was.", "Without spin–orbit coupling, which lowers free atoms of Tl, Pb, Bi and Po, the cohesive energy is too high.", "The cohesive energy is relative to free atoms, and not to free molecules.", "A label such as O1 counts that element's sites, in the structure's order.", "The formation energy is relative to rhombohedral Bi, O₂ molecules and F₂ molecules.", "r²SCAN+rVV10 can choose the wrong magnetic order, or give one to a crystal that really has none."], "caution": "Some of these results are doubtful; see the notes after them.", "values": {"formation_energy_eV_per_atom": -1.411, "energy_above_hull_meV_per_atom": 0, "cohesive_energy_eV_per_atom": 2.92, "band_gap_eV": 1.26, "gap_is_direct": true, "least_direct_gap_eV": 1.26, "density_g_per_cm3": 4.86, "volume_Å3_per_atom": 13.47, "magnetic_order": "antiferromagnetic", "kind_of_order_is_decided_in_this_method": false, "net_moment_μB_per_formula_unit": 0.0, "formation_energy_with_spin_orbit_eV_per_atom": -1.354, "band_gap_with_spin_orbit_eV": 1.26, "dimensions_of_bonding": 0, "is_polar": false, "nearest_neighbours_Å": {"O–O": 1.14, "Bi–F": 1.98}, "neighbours": {"Bi": "6 F at 1.98 to 2.05 Å [BiF₆ octahedron, angles 82 to 97°]", "O1 and O2": "1 O at 1.14 Å", "F1, F2, F3, F4, F5 and F6": "1 Bi at 1.98 to 2.05 Å"}, "lowest_mixture_of_other_formulas": [{"formula": "BiF5", "space_group": "I4/m", "share_of_atoms": 0.667, "formation_energy_eV_per_atom": -1.98, "structure_is_from": "the Materials Project"}, {"formula": "OF", "space_group": "C2", "share_of_atoms": 0.222, "formation_energy_eV_per_atom": -0.121, "structure_is_from": "Alexandria"}, {"formula": "O2", "space_group": "P4_2/mnm", "share_of_atoms": 0.111, "formation_energy_eV_per_atom": -0.069, "structure_is_from": "the Materials Project"}], "energy_above_that_mixture_meV_per_atom": -56, "lower_form_from_a_second_start": {"space_group": "P-1", "cell": {"a": 4.937, "b": 6.843, "c": 7.793, "alpha": 82.48, "beta": 101.16, "gamma": 88.85}, "sites": [["Bi", "2i", 0.3212, 0.3105, 0.2528], ["O", "2i", 0.0659, 0.2127, 0.6893], ["O", "2i", 0.2916, 0.1727, 0.748], ["F", "2i", 0.0108, 0.4517, 0.328], ["F", "2i", 0.0868, 0.2842, 1.0202], ["F", "2i", 0.1838, 0.0557, 0.3604], ["F", "2i", 0.4583, 0.5686, 0.1594], ["F", "2i", 0.3755, 0.8458, 0.8174], ["F", "2i", 0.4446, 0.6899, 0.5089]]}}, "structure": {"cell": {"a": 5.064, "b": 6.444, "c": 7.522, "alpha": 88.91, "beta": 95.77, "gamma": 83.37}, "sites": [["Bi", "2i", 0.3233, 0.277, 0.1983], ["O", "2i", 0.0395, 0.2036, 0.6019], ["O", "2i", 0.2576, 0.174, 0.658], ["F", "2i", 0.0099, 0.3883, 0.3317], ["F", "2i", 0.1109, 0.2958, 0.9616], ["F", "2i", 0.214, -0.007, 0.25], ["F", "2i", 0.4352, 0.5597, 0.1746], ["F", "2i", 0.3419, 0.8746, 0.8786], ["F", "2i", 0.4834, 0.7493, 0.5484]], "relaxed_in": "r²SCAN+rVV10", "before_relaxation": {"source": "a calculated one from the Alexandria database", "space_group": "P-1", "cell": {"a": 4.369, "b": 7.685, "c": 8.888, "alpha": 91.57, "beta": 91.23, "gamma": 90.72}, "sites": [["Bi", "2i", 0.2457, 0.2533, 0.1886], ["O", "2i", 0.1225, 0.2793, 0.6698], ["O", "2i", 0.3936, 0.2706, 0.6645], ["F", "2i", 0.0022, 0.333, 0.3829], ["F", "2i", 0.2375, 0.171, 0.9696], ["F", "2i", 0.2427, 0.0072, 0.2645], ["F", "2i", 0.2541, 0.5057, 0.1291], ["F", "2i", 0.2557, 0.7721, 0.8712], ["F", "2i", 0.4901, 0.6715, 0.6157]]}}, "notes_on_the_results": {"notes": ["A second start reached a lower form with another magnetic state, so the kind of order isn't decided.", "The crystal's relaxation moved far from the starting structure.", "The strongest bonds, judged by their lengths, form separate BiF₆ and O₂ groups, and the shortest contact between those is O–F at 2.21 Å.", "Started from a learned potential's guess instead, DFT relaxes the crystal into another form, with space group P-1 and 14.21 Å³ per atom, which is 4 meV per atom lower. That form is ferromagnetic, with moments of up to 0.28 μB within atomic spheres.", "Neighbours in that form: Bi has 6 F at 1.98 to 2.02 Å [BiF₆ octahedron, angles 85 to 93°]. O1 and O2 have 1 O at 1.13 Å. F1, F2, F3, F4, F5 and F6 have 1 Bi at 1.98 to 2.02 Å.", "In that form the strongest bonds, judged by their lengths, form separate BiF₆ and O₂ groups, and the shortest contact between those is O–F at 2.24 Å.", "The other values and the later notes are of the crystal, and not of that form.", "The band gap is direct, at the zone-boundary point k = (0.5, 0.5, 0). Here k is in the reciprocal axes of the conventional cell.", "Where a spin is spread over several atoms, as here, the gap in r²SCAN+rVV10 was typically about half of HSE06's in our tests."]}, "run_times": {"relaxation_and_ground_state": ["The learned potential PET-MAD, first guess at the structure, which DFT may not use (18 atoms): 33 s on 4 vCPUs (AMD EPYC).", "r²SCAN+rVV10 single point, 59 runs (spin-polarised): from 6 s (18 atoms, 30 k-points, light settings) to 28 s (18 atoms, 64 k-points, light settings) on 16 vCPUs, summing to 11 min.", "r²SCAN+rVV10 single point, 2 runs (18 atoms, light settings): 8 s (24 k-points) and 10 s (36 k-points) on 4 vCPUs (AMD EPYC).", "r²SCAN+rVV10 relaxation, 15 runs (spin-polarised): from 12 s (18 atoms, 60 k-points, 2 steps) to 6.4 min (18 atoms, 144 k-points, 32 steps) on 16 vCPUs, summing to 20 min.", "r²SCAN+rVV10 single point (18 atoms, 64 k-points, spin-polarised, light settings): 29 s on 16 vCPUs (AMD EPYC).", "r²SCAN+rVV10 relaxation, unconverged (18 atoms, 144 k-points, spin-polarised, 30 steps): 5.4 min on 16 vCPUs (AMD EPYC).", "r²SCAN+rVV10 single point with band energies, 3 runs (18 atoms, spin-polarised): from 13 s (32 k-points, bands at 13 k-points) to 63 s (168 k-points, bands at 145 k-points) on 16 vCPUs (AMD EPYC), summing to 2.0 min.", "r²SCAN+rVV10+SOC single point with band energies (18 atoms, 32 k-points, bands at 13 k-points): 2.8 min on 16 vCPUs (AMD EPYC).", "Together these used 11 vCPU-hours."]}}